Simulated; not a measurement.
{"formula": "YbCoIn5", "space_group": "P4/mmm", "property": "optical response and colour of a metal", "method": {"name": "r²SCAN", "program": "dft", "known_error": "In our tests on 21 metals, its reflectance near 633 nm missed the measured one by 4 percentage points in the median, but by 19 to 28 in copper, TiN and AuAl₂, and in an earlier test by 38 in VN."}, "notes": ["The spectrum is that of independent particles, without local fields or spin–orbit coupling. The free electrons' damping isn't calculated, but taken as 0.1 eV. The transitions between bands are smeared by 0.1 eV, and their lifetimes, which would smooth peaks and dips, are left out.", "A reflectance is a flat surface's at normal incidence, and the colour is that of its mirror reflection in daylight. They and ε are means over polarisations. The film is free-standing and has that mean ε, and the sunlight is AM1.5G. The sphere is far smaller than the wavelength, and a value for a range is a mean over photon energy.", "These are the figures of the magnetic order that is given, and can change much with that order. The plasma energy and colour can be far off if the moments are false. Correlation, which makes the electrons of a narrow f band heavier, is left out, so the real plasma energies are probably lower. r²SCAN misplaces the f levels of Yb, so the transitions from or to them are unreliable.", "The lowest plasmon is taken as the first energy at which ε₁ rises through zero with an ε₂ under 2, or under 5 if that zero is sharp. The strongest peak of energy loss can lie far higher. Over 8 eV ε₁ often grazes zero, so the plasmon can be many eV wide, and another zero could have counted. Its energy hasn't been tested against measurement.", "The remaining notes are on the crystal's structure and ground state.", "r²SCAN binds trivalent Yb too weakly, by about 0.6 eV for each Yb atom beyond its usual error, and divalent YbCl₂ by 0.4, in our tests against measurement. It also puts Yb's filled 4f levels too high, which narrows the gap of a compound of divalent Yb or closes it."], "caution": "The crystal's structure or ground state is in some doubt; see the notes after the results.", "structure": {"cell": {"a": 4.561, "c": 7.413}, "sites": [["Yb", "1a", 0, 0, 0], ["Co", "1b", 0, 0, 0.5], ["In", "1c", 0.5, 0.5, 0], ["In", "4i", 0, 0.5, 0.3044]], "relaxed_in": "r²SCAN", "starting_structure": "a measured one from the Crystallography Open Database"}, "values": {"unscreened_plasma_energy_of_free_electrons_eV": 2.96, "least_unscreened_plasma_energy_over_polarisations_eV": 2.88, "polarisation_of_plasmon_and_onset": "none, as they are those of the mean ε", "lowest_plasmon_eV": 12.36, "interband_onset_eV": null, "reflectance_percent": {"450 nm": 64, "550 nm": 67, "633 nm": 66, "650 nm": 66}, "permittivity_at_633_nm": {"ε1": -8.3, "ε2": 36}, "interband_ε2": {"0.5 eV": 62, "0.75 eV": 48, "1 eV": 48, "1.25 eV": 41, "1.5 eV": 39, "2 eV": 34, "3 eV": 16, "5 eV": 5.9}, "plasmonic_quality_−ε1/ε2_at_633_nm": 0.23, "colour_CIELAB": {"L*": 85, "a*": -1, "b*": 2, "C*": 2}, "sunlight_absorbed_by_an_opaque_piece_percent": 35, "daylight_through_a_10_nm_film_percent": 14, "width_of_hyperbolic_range_eV": 0.0, "absorption_of_a_small_sphere_in_water_um2_per_um3": {"400 to 700 nm": 11, "700 to 1350 nm": 3.3}, "mean_interband_ε2_from_800_to_2500_nm": 46}, "ground_state": {"method": "r²SCAN", "program": "dft", "energy_above_hull_meV_per_atom": 0, "magnetic_order": "antiferromagnetic"}, "notes_on_the_results": {"notes": ["The free electrons' plasma energy is 2.96 eV (3.0 across c and 2.9 along c). The mean ε₁ first rises through zero at 0.56 eV, but with an ε₂ of 62 that is too damped to count as a plasmon. The lowest zero that is sharp, or has little loss, is the plasmon at 12.36 eV.", "The mean ε₂ of the transitions between bands is already over 1 at 0.3 eV, the lowest energy that is looked at, so no onset is given. A clear window, in which it stays under 1 just above the plasmon, is looked for only where the plasmon lies under 5 eV.", "At 633 nm, depending on the polarisation, it reflects 63% across c and 73% along c, a contrast of 10 points.", "The absorption of a small sphere of it in water has no strong, clear peak between 0.5 and 5 eV, but rises to 89 μm² per μm³ by 5 eV. The sphere's plasmon needs ε₁ near −3.5 and a small ε₂.", "From 0.46 eV to 0.64 eV, ε₁ is negative for one polarisation and positive for another, and that is the widest of several such stretches. But to count as hyperbolic it has to be larger in size than ε₂ in both, and no such range is 0.05 eV wide. Within that stretch it comes nearest at 0.52 eV, where ε is −9.3 + 71i across c and 8.8 + 58i along c.", "The remaining notes are on the crystal's structure and ground state.", "Only some starts reach its moments, and DFT often gives such a metal moments that the real one lacks, so this one's may not be real.", "Spin–orbit coupling takes the ground state's density of states at the Fermi level from 0.35 to 0.50 per eV per atom."]}, "run_times": {"this_property": ["r²SCAN single point with independent-particle optics (14 atoms, 288 k-points, 107 empty bands, spin-polarised): 34 min on 16 vCPUs (AMD EPYC)."]}}